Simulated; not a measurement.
{"formula": "LiTi2O4", "space_group": "Fd-3m", "property": "the optical frequencies, with the atoms that move in each", "method": {"name": "lattice dynamics at Γ, starting from the crystal as relaxed in PBEsol", "program": "our DFT code", "run_in": "PBEsol", "as_run": ["Our DFT code calculated the vibrations at Γ by perturbation theory in PBEsol, for the relaxed crystal."], "in_general": "The harmonic frequencies at the zone centre of the primitive cell are calculated in the ground state's own method and magnetic order, for a metal or an insulator. They leave out the longitudinal shift, anharmonicity and the rest of the zone, so they can't show that a crystal is stable. Against 15 or more crystals' measurements, r²SCAN's and HSE06's highest frequency was typically 2 or 3% off, more if soft. Our DFT code gives the force constants, or VASP the forces on displaced atoms, from which our own scripts take them. The scripts impose the crystal's symmetry and the acoustic sum rule, and find the modes."}, "notes": ["Our DFT code calculated the vibrations at Γ by perturbation theory in PBEsol, for the relaxed crystal."], "structure": {"origin_choice": 2, "cell": {"a": 8.35}, "sites": [["Li", "8a", 0.125, 0.125, 0.125], ["Ti", "16d", 0.5, 0.5, 0.5], ["O", "32e", 0.2622, 0.2622, 0.2622]], "relaxed_in": "PBEsol", "starting_structure": "a measured one from the Crystallography Open Database"}, "values": {"lowest_optical_vibration_at_Γ_in_cm⁻¹": 119, "highest_vibration_at_Γ_without_the_longitudinal_shift_in_cm⁻¹": 628}, "notes_on_the_results": {"notes": ["Optical vibrations at Γ in cm⁻¹, each with the element that has the largest share of its kinetic energy: 119 (×3, 88% Ti), 208 (×2, 100% Ti), 278 (×3, 61% Ti), 362 (×3, 88% Li), 366 (×3, 88% O), 378 (×2, 100% O), 379 (×3, 54% Li), 404 (×3, 100% O), 422 (×3, 64% O), 468 (×2, 100% O), 470 (×3, 88% O), 501 (77% Ti), 538 (×3, 100% O), 565 (×3, 59% O), 593 (77% O), 628 (100% O).", "Each element's frequency in cm⁻¹, if one of its atoms moved in every primitive cell, all in step, with the other atoms held, as a root mean square over sites and directions: Li 366, Ti 313 and O 449. The root mean square of all the frequencies at Γ, with the three acoustic ones as zero, is 403 cm⁻¹."]}, "run_times": {"this_calculation": ["Our DFT code, PBEsol DFPT Γ-point phonons with their ground state (14 atoms, 9×9×9 k-mesh): 2.2 min on 16 vCPUs (AMD EPYC)."]}}